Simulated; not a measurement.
{"formula": "C6H6N2O3", "space_group": "P-1", "property": "band gap", "method": {"name": "HSE06, without phonons or spin–orbit coupling, but for the values that name the coupling", "program": "dft", "known_error": "In our tests on crystals of molecules or rare-gas atoms, HSE06's gap was 2 to 4.6 eV narrower than our G₀W₀'s and 3.8 narrower than one measured band gap, though 0.3 above one edge of absorption."}, "notes": ["HSE06's band edges were sought on its k-mesh, at points where the ground state's bands lie at or near their edges, and where its own levels pointed to a narrower gap. So a place that symmetry doesn't fix is usually taken from those bands, and is only rough.", "Coordinates of k are in the reciprocal axes of the conventional cell."], "values": {"band_gap_eV": 4.4, "gap_type": "indirect", "valence_top_at": "near k = (0.37, 0.07, −0.24)", "conduction_bottom_at": "near k = (0.19, −0.32, 0.02)", "least_direct_gap_eV": 4.46, "least_direct_gap_at": "near k = (0, 0.22, −0.06)", "band_gap_with_spin_orbit_eV": 4.4}, "structure": {"cell": {"a": 7.169, "b": 7.257, "c": 7.723, "alpha": 106.17, "beta": 103.65, "gamma": 115.61}, "sites": [["C", "2i", 0.0653, 0.1347, 0.3718], ["C", "2i", 0.2015, 0.4214, 0.6767], ["C", "2i", 0.3024, 0.9493, 0.1882], ["C", "2i", 0.3899, 0.3898, 0.6623], ["C", "2i", 0.4034, 0.4876, 0.1913], ["C", "2i", 0.42, 0.1393, 0.3893], ["H", "2i", 0.1408, 0.7592, 0.5356], ["H", "2i", 0.1609, 0.7981, 0.1778], ["H", "2i", 0.2302, 0.9938, 0.0775], ["H", "2i", 0.2646, 0.5076, 0.1985], ["H", "2i", 0.3771, 0.361, 0.058], ["H", "2i", 0.4255, 0.9129, 0.1555], ["O", "2i", 0.0659, 0.0179, 0.7912], ["O", "2i", 0.2037, 0.5547, 0.8141], ["O", "2i", 0.3757, 0.7607, 0.5113], ["N", "2i", 0.0182, 0.2649, 0.4981], ["N", "2i", 0.2968, 0.2115, 0.4717]], "relaxed_in": "r²SCAN+rVV10", "starting_structure": "a measured one from the Crystallography Open Database"}, "ground_state": {"method": "r²SCAN+rVV10", "program": "dft", "energy_above_hull_meV_per_atom": 199, "band_gap_eV": 3.47, "magnetic_order": "none"}, "notes_on_the_results": {"notes": ["Spin–orbit coupling doesn't change the gap in r²SCAN on this structure, and so is taken not to change HSE06's.", "The remaining notes are on the crystal's structure and ground state.", "Its volume ends 5% smaller than in the measured structure from which it began. The calculation leaves out thermal and zero-point expansion."]}, "run_times": {"this_property": ["HSE06 single point with band energies (34 atoms, 3×3×3 k-mesh, bands at 10 k-points): 23 s on 16 vCPUs (AMD EPYC).", "r²SCAN single point, 2 runs (34 atoms): 6 s (36 k-points) and 12 s (150 k-points) on 16 vCPUs (AMD EPYC).", "r²SCAN single point with band energies, 3 runs (34 atoms, 36 k-points): from 7 s (bands at 15 k-points) to 10 s (bands at 114 k-points) on 16 vCPUs (AMD EPYC), summing to 25 s.", "r²SCAN+SOC single point with band energies (34 atoms, 36 k-points, with a search for the band edges over many further k-points): 16 s on 16 vCPUs (AMD EPYC).", "Together these used 22 vCPU-minutes.", "Of these, the runs added for a study of the band edges with spin–orbit coupling (methods run: r²SCAN, r²SCAN+SOC) used 16 vCPU-minutes.", "A calculation may also rest on runs that weren't added for it."]}}